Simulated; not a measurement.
{"formula": "Mn2RhN", "space_group": "R3m", "property": "magnetic ground state among collinear orders", "method": {"name": "r²SCAN", "program": "dft", "known_error": "On metals of V to Ni other than oxides and halides in our tests, it told rightly whether a magnet has a net moment or is an antiferromagnet in 82 of 96, made strong magnets' net moments 14% too large on average, and gave moments to 13 of 22 that have no magnetic order. Its competing phases and elements may have used any of our builds. Put on one zero, their energies agreed within 0.13 meV per atom in nine of ten, but about one magnetic run in fifty ended in another state."}, "notes": ["The moments are spins alone, and a site's is that within a sphere whose radius is about 0.4 of its atom's shortest bond.", "A label such as Mn1 counts that element's sites, in the structure's order.", "Plain r²SCAN's moments in the antiferromagnetic metals that we tested were about right where the measured ones are large, but 1 to 2 μB too high where those are about 2 μB or less. Plain r²SCAN also gives moments, small or large, to many metals that have no magnetic order.", "r²SCAN's large moments on Mn made several metals' volumes over 5% too large in our tests."], "caution": "Some of these results are doubtful; see the notes after them.", "structure": {"cell": {"a": 2.853, "c": 19.599}, "sites": [["Mn", "3a", 0, 0, 0], ["Mn", "3a", 0, 0, 0.2112], ["Rh", "3a", 0, 0, 0.4385], ["N", "3a", 0, 0, 0.606]], "relaxed_in": "r²SCAN", "starting_structure": "a calculated one from the Alexandria database"}, "values": {"magnetic_order": "antiferromagnetic", "kind_of_order_is_decided_in_this_method": true, "net_moment_μB_per_formula_unit": 0.0, "site_moments_μB": {"Mn1": [3.2, -3.2], "Mn2": [3.17, -3.17], "Rh": [0.07, -0.07], "N": [0.04, -0.04]}, "list_of_orders": [{"order": "the ground state's order (spins opposed in 2/3 of the Mn1–Mn1 pairs at 2.85 Å, 2/3 of the Mn1–Mn2 pairs at 2.91 Å, none at 4.07 Å and none at 4.14 Å)", "energy_meV_per_magnetic_atom": -309}, {"order": "spins opposed in 2/3 of the Mn1–Mn1 pairs at 2.85 Å, 2/3 of the Mn1–Mn2 pairs at 2.91 Å, none at 4.07 Å and all at 4.14 Å", "energy_meV_per_magnetic_atom": -267}, {"order": "spins opposed in 2/3 of the Mn1–Mn1 pairs at 2.85 Å, 1/3 of the Mn1–Mn2 pairs at 2.91 Å, all at 4.07 Å and none at 4.14 Å", "energy_meV_per_magnetic_atom": -191}, {"order": "parallel spins", "energy_meV_per_magnetic_atom": 0}]}, "ground_state": {"method": "r²SCAN", "program": "dft", "energy_above_hull_meV_per_atom": 59}, "notes_on_the_results": {"notes": ["By their coarse meshes of k-points, the list's energies can be several meV off.", "Spins are opposed in 2/3 of the Mn1–Mn1 pairs at 2.85 Å and in 2/3 of the Mn2–Mn2 pairs at 2.85 Å. The spins form alternating (110) layers, 1.4 Å apart. The pairs that N bridges at over 140° are Mn–N–Mn at 4.07 Å (180°), all parallel.", "This is the lowest state found from 27 collinear starts. The list's distances and energies, per Mn, are from rougher runs with fewer k-points, on one structure close to the final one. With the two compared states relaxed and with the full k-points, this state lies 285 meV per Mn below parallel spins. The list leaves out further states, from −72 up.", "In its magnetic order, a distortion strains the crystal by up to 0.8% and shifts atoms by up to 0.04 Å, which is averaged out in the structure that is given. Before that averaging, Mn2 has 3 N (1 at 2.00 and 2 at 2.06 Å)."]}}